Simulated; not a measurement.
{"formula": "K2Li3I5", "space_group": "C2/m", "property": "electric field gradients and quadrupole couplings", "method": {"name": "r²SCAN+rVV10", "program": "dft", "known_error": "In our tests on 74 crystals, 83 quadrupole couplings of various elements lay typically 10% from the measured ones, and within 25% four times in five, though small ones can be far off."}, "notes": ["The gradients are for atoms at rest. Vzz is the tensor's principal value of largest size. A coupling is the size of eQVzz/h, for the isotope's tabulated quadrupole moment Q (Stone, IAEA, INDC(NDS)-0833, 2021). A site's number counts its element's sites in the structure's order.", "Spin–orbit coupling is left out, which can move the gradients at and beside I. In our tests it moved some heavy elements' by next to nothing, and Bi's in Bi₂Se₃ by over half.", "The remaining notes are on the crystal's structure and ground state.", "The gap of a halide in r²SCAN+rVV10 is typically 25 to 35% too narrow, by our tests.", "With spin–orbit coupling a gap in r²SCAN+rVV10 is usually too narrow, so it needn't be nearer the real one than the gap without."], "structure": {"cell": {"a": 15.347, "b": 4.528, "c": 10.942, "beta": 117.75}, "sites": [["K", "4i", 0.1762, 0, 0.7418], ["Li", "2a", 0, 0, 0], ["Li", "4i", 0.4342, 0, 0.6938], ["I", "2d", 0, 0.5, 0.5], ["I", "4i", 0.1627, 0, 0.3024], ["I", "4i", 0.3924, 0, 0.0651]], "relaxed_in": "r²SCAN+rVV10", "starting_structure": "a calculated one from the Alexandria database"}, "values": {"sites": {"K": {"Vzz_1e21_V_per_m2": 0.21, "asymmetry": 0.51, "isotope": "39K", "quadrupole_coupling_size_MHz": 0.301, "highest_NQR_line_MHz": 0.157}, "Li1": {"Vzz_1e21_V_per_m2": 0.01, "asymmetry": 0.05, "isotope": "7Li", "quadrupole_coupling_size_MHz": 0.0098, "highest_NQR_line_MHz": 0.0049}, "Li2": {"Vzz_1e21_V_per_m2": 0.018, "asymmetry": 0.77, "isotope": "7Li", "quadrupole_coupling_size_MHz": 0.018, "highest_NQR_line_MHz": 0.01}, "I1": {"Vzz_1e21_V_per_m2": 9.82, "asymmetry": 0.23, "Vzz_axis": "towards a neighbouring Li", "isotope": "127I", "quadrupole_coupling_size_MHz": 163, "highest_NQR_line_MHz": 48.5}, "I2": {"Vzz_1e21_V_per_m2": -6.53, "asymmetry": 0.7, "Vzz_axis": "at 85° to its shortest bond (to Li)", "isotope": "127I", "quadrupole_coupling_size_MHz": 109, "highest_NQR_line_MHz": 30.2}, "I3": {"Vzz_1e21_V_per_m2": -2.33, "asymmetry": 0.32, "Vzz_axis": "at 78° to its shortest bond (to Li)", "isotope": "127I", "quadrupole_coupling_size_MHz": 38.8, "highest_NQR_line_MHz": 11.4}}}, "ground_state": {"method": "r²SCAN+rVV10", "program": "dft", "energy_above_hull_meV_per_atom": 3, "magnetic_order": "none"}, "notes_on_the_results": {"notes": ["By Löwdin's projections, I1's p orbital along the axis of Vzz holds 1.87 electrons, and the two across it 1.93 each on average; I2's p orbital along the axis of Vzz holds 1.92 electrons, and the two across it 1.89 each on average; I3's p orbital along the axis of Vzz holds 1.91 electrons, and the two across it 1.90 each on average. These counts move charge from anions to cations, so they compare only between sites with like neighbours, and to about 0.03 electron. In our tests an imbalance of under 0.2 electron followed the gradient poorly."]}, "run_times": {"this_property": ["r²SCAN+rVV10 single point with electric field gradients (10 atoms, 108 k-points): 43 s on 4 vCPUs (Intel Xeon).", "r²SCAN+rVV10 single point (10 atoms, 108 k-points): 59 s on 4 vCPUs (Intel Xeon).", "Together these used 6.8 vCPU-minutes."]}}